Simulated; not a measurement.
{"formula": "Sr8In2Sn", "space_group": "Immm", "property": "electric field gradients and quadrupole couplings", "method": {"name": "r²SCAN", "program": "dft", "known_error": "In our tests on 74 crystals, none a known magnet or with a U, 83 quadrupole couplings lay typically 10% from the measured ones, but small ones can be far off, and in four salts with nearly degenerate d orbitals Fe's Mössbauer splittings were mostly 1.6 to 3 times too large."}, "notes": ["The gradients are for atoms at rest. Vzz is the tensor's principal value of largest size. A coupling is the size of eQVzz/h, for the isotope's tabulated quadrupole moment Q (Stone, IAEA, INDC(NDS)-0833, 2021). A site's number counts its element's sites in the structure's order.", "Spin–orbit coupling is left out, which can move the gradients at and beside In and Sn. In our tests it moved some heavy elements' by next to nothing, and Bi's in Bi₂Se₃ by over half.", "The gradients are those of the magnetic state, whose order, uneven filling of the orbitals or slight distortion can give a site a gradient or an asymmetry that the structure's symmetry forbids. Where it makes a site's atoms differ, the largest is given. An NQR line leaves out the hyperfine field of that order, which would split it."], "caution": "Some of these results are doubtful; see the notes after them.", "values": {"sites": {"Sr1": {"Vzz_1e21_V_per_m2": -5.35, "asymmetry": 0.2, "isotope": "87Sr", "quadrupole_coupling_size_MHz": 39.4, "highest_NQR_line_MHz": 6.55}, "Sr2": {"Vzz_1e21_V_per_m2": 5.25, "asymmetry": 0.09, "isotope": "87Sr", "quadrupole_coupling_size_MHz": 38.7, "highest_NQR_line_MHz": 6.45}, "Sr3": {"Vzz_1e21_V_per_m2": 1.9, "asymmetry": 0.1, "isotope": "87Sr", "quadrupole_coupling_size_MHz": 14.0, "highest_NQR_line_MHz": 2.33}, "In": {"Vzz_1e21_V_per_m2": 7.31, "asymmetry": 0.79, "Vzz_axis": "along b", "isotope": "115In", "quadrupole_coupling_size_MHz": 136, "highest_NQR_line_MHz": 21.6}, "Sn": {"Vzz_1e21_V_per_m2": -7.74, "asymmetry": 0.19}}}, "structure": {"cell": {"a": 5.651, "b": 9.043, "c": 16.97}, "sites": [["Sr", "4g", 0, 0.3068, 0], ["Sr", "4i", 0, 0, 0.149], ["Sr", "8l", 0, 0.2208, 0.3421], ["In", "4j", 0.5, 0, 0.3107], ["Sn", "2b", 0, 0.5, 0.5]], "relaxed_in": "r²SCAN", "starting_structure": "a calculated one from the Alexandria database"}, "ground_state": {"method": "r²SCAN", "program": "dft", "energy_above_hull_meV_per_atom": 98, "magnetic_order": "ferromagnetic", "kind_of_order_is_decided_in_this_method": false}, "notes_on_the_results": {"notes": ["By Löwdin's projections, In's p orbital along the axis of Vzz holds 0.84 electrons, and the two across it 0.93 each on average. These counts move charge from anions to cations, so they compare only between sites with like neighbours, and to about 0.03 electron. In our tests an imbalance of under 0.2 electron followed the gradient poorly.", "At Sr1, Sr2, Sr3 and Sn, a coarser mesh of k-points may change the gradient by up to a quarter, or by 0.04 × 10²¹ V/m² where it is small.", "The remaining notes are on the crystal's structure and ground state.", "Another structure of this formula, one from Alexandria in space group C2/m, lies 70 meV per atom below the crystal.", "DFT often gives a metal weak moments that the real one lacks, so this one's may not be real."]}, "run_times": {"this_property": ["r²SCAN single point with electric field gradients, 2 runs (11 atoms, spin-polarised): 68 s (243 k-points) and 2.6 min (480 k-points) on 16 vCPUs (Intel Xeon).", "r²SCAN single point (11 atoms, 243 k-points, spin-polarised): 95 s on 16 vCPUs (Intel Xeon).", "Together these used 85 vCPU-minutes."]}}